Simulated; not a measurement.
{"formula": "SrAg2Au4", "space_group": "I4/mmm", "property": "Mössbauer parameters", "of": {"nucleus": "197Au"}, "method": {"name": "r²SCAN", "program": "dft", "known_error": "Those of linear gold(I) were 11 to 38% too small, and those of square-planar gold(III) up to 1.9 mm/s off, most of all where the measured one is near zero."}, "notes": ["Spin–orbit coupling is left out, which can move the gradients at and beside Au. In our tests it moved some heavy elements' by next to nothing, and Bi's in Bi₂Se₃ by over half.", "Where the asymmetry is near 1, the signs and Vzz's axis say little.", "The line was fitted to shifts from −1.47 to +2.45 mm/s, so one outside that range may be further off."], "values": {"sites": {"Au": {"isomer_shift_mm_per_s": null, "quadrupole_splitting_mm_per_s": -1.73, "Vzz_1e21_V_per_m2": -14.3, "asymmetry": 0.97, "Vzz_axis": "at right angles to c"}}}, "structure": {"cell": {"a": 7.246, "c": 5.417}, "sites": [["Sr", "2a", 0, 0, 0], ["Ag", "4d", 0, 0.5, 0.25], ["Au", "8h", 0.3049, 0.3049, 0]], "relaxed_in": "r²SCAN", "starting_structure": "a calculated one from the Alexandria database"}, "ground_state": {"method": "r²SCAN", "program": "dft", "energy_above_hull_meV_per_atom": 4, "magnetic_order": "none"}, "notes_on_the_results": {"notes": ["The parameters are for atoms at rest. Velocities are for the γ ray of 77.3 keV. The splitting has the sign of eQVzz, for the ground level's tabulated quadrupole moment Q of +547 mb (Stone, IAEA, INDC(NDS)-0833, 2021).", "At Au the isomer shift comes out as +2.86 mm/s.", "By Löwdin's projections in the DFT code, Au's d orbitals hold 9.77 electrons, and dxy + dx²−y² − (dxz + dyz)/2 − dz² is 0.00, with z along the axis of Vzz. These counts move charge from anions to cations, so they compare only between sites with like neighbours, and to about 0.03 electron. A positive imbalance makes Vzz more positive, but uneven p orbitals, which aren't counted, often outweigh it.", "The isomer shift is against a source in Pt, from the density at the nucleus by a straight line that is fitted to the measured shifts of 12 sites. It misses those by nearly a fifth of their range, so the shift isn't given as a value."]}, "run_times": {"this_property": ["r²SCAN single point with electric field gradients (7 atoms, 2,916 k-points): 63 s on 4 vCPUs (Intel Xeon).", "r²SCAN single point with electric field gradients on a coarser k-mesh as a check (7 atoms, 1,372 k-points): 50 s on 4 vCPUs (Intel Xeon).", "r²SCAN single point (7 atoms, 9×9×9 k-mesh): 21 s on 4 vCPUs (AMD EPYC).", "Together these used 8.9 vCPU-minutes."]}}